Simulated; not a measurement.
{"formula": "Rb2LiVI6", "space_group": "C2/m", "property": "magnetic ground state among collinear orders", "method": {"name": "r²SCAN+U+rVV10 (U = 1 eV on V)", "program": "dft", "known_error": "On oxides and halides with a U in our tests, it told rightly whether a magnet has a net moment or is an antiferromagnet in 158 of 184, missed measured ordered moments by 0.3 μB on average, and gave an order to 10 of 11 that really have none. Its competing phases and elements may have used any of our builds. Put on one zero, their energies agreed within 0.13 meV per atom in nine of ten, but about one magnetic run in fifty ended in another state."}, "notes": ["The moments are spins alone, and a site's is that within a sphere whose radius is about 0.4 of its atom's shortest bond.", "The values with spin–orbit coupling rest on a further run, with no atom moved and the spins started along c. All the others leave it out.", "In our tests on five chlorides and bromides, the gap in r²SCAN with a U was up to 1.5 eV too narrow.", "With spin–orbit coupling a gap in r²SCAN+U+rVV10 is usually too narrow, so it needn't be nearer the real one than the gap without."], "caution": "Some of these results are doubtful; see the notes after them.", "values": {"magnetic_order": "antiferromagnetic", "kind_of_order_is_decided_in_this_method": false, "net_moment_μB_per_formula_unit": 0.0, "site_moments_μB": {"V": [2.01, -2.01]}, "with_spin_orbit": {"sizes_of_spin_moments_μB": {"V": 2.02}}, "without_it_on_the_same_k_points": {"sizes_of_spin_moments_μB": {"V": 2.01}}, "list_of_orders": [{"order": "the ground state's order (spins opposed in none of the V–V pairs at 7.95 Å and all at 8.06 Å)", "energy_meV_per_magnetic_atom": -0.4}, {"order": "spins opposed in half of the V–V pairs at 7.95 Å and half at 8.06 Å", "energy_meV_per_magnetic_atom": -0.1}, {"order": "parallel spins", "energy_meV_per_magnetic_atom": 0}, {"order": "spins opposed in all of the V–V pairs at 7.95 Å and all at 8.06 Å", "energy_meV_per_magnetic_atom": 0.5}]}, "structure": {"cell": {"a": 13.736, "b": 8.005, "c": 8.257, "beta": 125.86}, "sites": [["Rb", "4i", 0.2514, 0, 0.7513], ["Li", "2a", 0, 0, 0], ["V", "2d", 0, 0.5, 0.5], ["I", "4i", 0.255, 0, 0.1895], ["I", "8j", 0.0357, 0.2553, 0.2994]], "relaxed_in": "r²SCAN+U+rVV10 (U = 1 eV on V)", "starting_structure": "a calculated one from the Alexandria database"}, "ground_state": {"method": "r²SCAN+U+rVV10", "program": "dft", "energy_above_hull_meV_per_atom": 36}, "notes_on_the_results": {"notes": ["By their coarse meshes of k-points, the list's energies can be several meV off.", "The magnetic order is undecided, since the lowest states are too close to rank with confidence. One of them has a net moment of 2.0 μB per formula unit, and the values are for another. Spins are parallel out to 8.01 Å, and opposed in all of the V–V pairs at 8.06 Å and in all at 8.26 Å. The spins form alternating (001) layers, 6.7 Å apart. With its spins parallel, the net moment is 2.00 μB per formula unit, which counts the spin outside the spheres too. The spins lie 7.9 Å or more apart and hardly couple, so they would be paramagnetic at all but the lowest temperatures.", "This is the lowest state found from six collinear starts. The list's distances and energies, per V, are from rougher runs with fewer k-points, on the structure relaxed from parallel spins. With the full k-points, and relaxed only where that promised a gain, this state lies 0.3 meV per V below parallel spins. Relaxing this order promised next to no gain, so its structure is the one to which the parallel start relaxed. In the rougher runs, an opposed order at −0.1 meV per V has a gap in r²SCAN+U+rVV10 that is 0.09 eV wider than parallel spins'. The list leaves out further states, from +0.7 up.", "The electrons with a U may settle in several states, and this is the lowest that a search found in this cell.", "The ground state's band edges weren't searched for again with spin–orbit coupling, so its gap with that may be too wide."]}}